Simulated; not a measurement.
{"formula": "CsRb2CdH5", "space_group": "I4/mcm", "property": "point defect", "of": {"defect": "In on Cd's site"}, "method": {"name": "HSE06 supercell at one k-point, with the atoms held where r²SCAN left them after a search in PBEsol, and corrected for its size", "program": "VASP 6.6.1, with our DFT code for the band gap and the permittivities, and pydefect 0.10.1 for the correction"}, "notes": ["Charges from +1 to −1 were calculated, in a supercell of 72 atoms whose images lie 11.4 Å apart. There, at one mean-value k-point, away from Γ, VASP relaxed eleven defect structures with PBEsol, and then, with r²SCAN, the best at each charge that the defect held. A relaxation stops, often at its first step in the second functional, once it is predicted to gain under 4 meV more in the first or 8 meV in the second, and that gain is counted. One that runs out of steps may have up to 50 meV left. The size correction (after Kumagai and Oba) uses a static permittivity of 7.4 to 8.1 by axis.", "Only the nearest neighbours are listed, so longer bonds may be left out.", "The remaining notes are on the crystal's structure and ground state.", "The gap in r²SCAN is typically 20 to 30% too narrow, by our tests."], "caution": "Some of these results are doubtful; see the notes after them.", "structure": {"cell": {"a": 8.079, "c": 12.334}, "sites": [["Cs", "4a", 0, 0, 0.25], ["Rb", "8h", 0.1804, 0.6804, 0], ["Cd", "4b", 0, 0.5, 0.25], ["H", "4c", 0, 0, 0], ["H", "16l", 0.1269, 0.6269, 0.3413]], "relaxed_in": "r²SCAN", "starting_structure": "a calculated one from the Alexandria database"}, "values": {"host_band_gap_eV": 3.79, "stable_charges": [1, -1], "further_charges_may_be_stable": true, "transition_levels": [{"charges": "+1/-1", "above_valence_band_eV": 2.85, "below_conduction_band_eV": 0.93}]}, "ground_state": {"method": "r²SCAN", "program": "our DFT code", "energy_above_hull_meV_per_atom": 0, "magnetic_order": "none"}, "notes_on_the_results": {"notes": ["VASP then ran HSE06 on three of the defect's structures and on the perfect cell, with the atoms held. Those are the states that were stable in r²SCAN or might become so, and the hybrid hasn't tested any other charge. The valence-band top is the perfect cell's highest level, moved by r²SCAN's step from its k-point to the true top, and the gap of 3.8 eV is HSE06's by our DFT code.", "As the Fermi level rises through the gap, the defect's charge goes from +1 to −1. (+1/−1) lies 2.85 eV above the valence-band top and 0.93 eV below the conduction-band bottom. It takes more than one electron at once, but there the charge 0 lies 0.02 eV higher, so near that a negative U isn't shown.", "Counting from the valence-band top, the study from r²SCAN's energies, in the same gap, has (+1/0) at 2.75 eV; (0/−1) at 2.82 eV.", "At a charge of +1, it has 4 H at 1.76 Å, where Cd had 4 H at 1.84 Å. At a charge of −1, it has 4 H at 1.94 to 2.27 Å, where Cd had 4 H at 1.84 Å, and lies 0.5 Å off the site, and 2 H atoms have moved 0.9 Å off their sites.", "HSE06 often makes so wide a gap too narrow, by a few tenths of an eV or, in the widest, by over 2 eV, so levels may lie further from one edge or both than is given, and one just inside the true gap may be missed."], "on_the_method": {"known_error": "Twenty donors' levels were 0.13 eV from measured ones on average, but the eight deeper than 0.1 eV were 0.3 off and the worst 1.2."}}, "run_times": {"this_property": ["Our DFT code, r²SCAN single point (18 atoms, 3×3×3 k-mesh): 7 s on 4 vCPUs (Intel Xeon).", "Our DFT code, HSE06 single point with band energies (18 atoms, 16 k-points, bands at 1 k-point): 44 s on 16 vCPUs (Intel Xeon).", "Our DFT code, r²SCAN single point with band energies (18 atoms, 75 k-points, bands at 4 k-points): 11 s on 4 vCPUs (Intel Xeon).", "Our DFT code, r²SCAN DFPT Γ-point phonons, permittivity and Born charges with their ground state (18 atoms, 3×3×3 k-mesh, further k-points of its own for the field's response): 42 s on 16 vCPUs (Intel Xeon).", "pydefect, finite-size charge corrections, 12 runs: 1 to 2 s each on 4 vCPUs, summing to 23 s.", "Its runs, timed or not, include those on the perfect crystal, and the semilocal search for the defect's structures."]}}